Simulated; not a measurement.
{"formula": "GeSi7", "space_group": "P-43m", "property": "point defect", "of": {"defect": "Si vacancy", "site": ["Si", "3c", 0, 0.5, 0.5]}, "method": {"name": "HSE06 supercell at one k-point, with the atoms held where r²SCAN left them after a search in PBEsol, and corrected for its size", "program": "VASP 6.6.1, with our DFT code for the band gap and the permittivities, and pydefect 0.10.1 for the correction", "known_error": "This sort of defect wasn't checked systematically, but donors' levels deeper than 0.1 eV were 0.3 eV from measured ones on average, and anion vacancies' 0.5 eV."}, "caution": "Some of these results are doubtful; see the notes after them.", "values": {"host_band_gap_eV": 0.97, "stable_charges": [0], "further_charges_may_be_stable": true, "transition_levels": []}, "structure": {"cell": {"a": 5.469}, "sites": [["Ge", "1a", 0, 0, 0], ["Si", "3c", 0, 0.5, 0.5], ["Si", "4e", 0.2525, 0.2525, 0.2525]], "relaxed_in": "r²SCAN", "starting_structure": "a calculated one from the Materials Project"}, "ground_state": {"method": "r²SCAN", "program": "our DFT code", "energy_above_hull_meV_per_atom": 4, "magnetic_order": "none"}, "notes_on_the_results": {"notes": ["Charges from +2 to −4 were calculated, in a supercell of 48 atoms whose images lie 9.5 Å apart. There, at one mean-value k-point, away from Γ, VASP relaxed 23 defect structures with PBEsol, and then, with r²SCAN, the best at each charge that the defect held. A relaxation stops, often at its first step in the second functional, once it is predicted to gain under 4 meV more in the first or 8 meV in the second, and that gain is counted. One that runs out of steps may have up to 50 meV left. The size correction (after Kumagai and Oba) uses a static permittivity of 12.0. Of two sites it is on the one that is lowest at a charge of 0, by 0.08 eV in PBEsol. Its other charges were started only there, and on another site its levels may differ.", "VASP then ran HSE06 on four of the defect's structures and on the perfect cell, with the atoms held. Those are the states that were stable in r²SCAN or might become so, and the hybrid hasn't tested any other charge. The valence-band top is the perfect cell's highest level, moved by r²SCAN's step from its k-point to the true top, and the gap of 1.0 eV is HSE06's by our DFT code.", "The defect seems to be neutral at every Fermi level, with no level found in the gap. No positive state was found to be stable in the gap (though the crossing (+1/0) lies only 0.14 eV inside the valence band). No negative state was found to be stable in the gap (though the crossing (0/−2) lies only 0.05 eV inside the conduction band).", "Counting from the valence-band top, the study from r²SCAN's energies, in the same gap, has no level in the gap.", "At a charge of 0, its 4 nearest Si (at first 2.36 Å away) move about 0.25 Å inwards.", "The study in r²SCAN has these doubts, which the hybrid hasn't tested. A separate search, for the crystal's doping limits, found this defect lower, with a formation energy at the valence-band top of 4.71 eV at a charge of −1, though perhaps on another site. So a stable charge or a level may be missing or wrong here.", "The remaining notes are on the crystal's structure and ground state.", "At its size, the gap in r²SCAN is typically 20 to 40% too narrow, by our tests, and can be under half the real one."]}, "run_times": {"this_property": ["Our DFT code, r²SCAN single point (8 atoms, 54 k-points): 7 s on 4 vCPUs (Intel Xeon Platinum 8259CL).", "Our DFT code, HSE06 single point with band energies (8 atoms, 5×5×5 k-mesh, bands at 1 k-point): 12 s on 16 vCPUs (AMD EPYC).", "Our DFT code, r²SCAN single point with band energies (8 atoms, 108 k-points, bands at 4 k-points): 5 s on 4 vCPUs (AMD EPYC).", "Our DFT code, r²SCAN DFPT Γ-point phonons, permittivity and Born charges with their ground state (8 atoms, 256 k-points, further k-points of its own for the field's response): 77 s on 4 vCPUs (Intel Xeon 6975P-C).", "pydefect, finite-size charge corrections, 28 runs: 2 to 3 s each on 4 vCPUs, summing to 60 s.", "Its runs, timed or not, include those on the perfect crystal, and the semilocal search for the defect's structures."]}}